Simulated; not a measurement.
{"formula": "BaLaMnO4", "space_group": "I4mm", "property": "band gap", "method": {"name": "HSE06, without phonons or spin–orbit coupling", "program": "dft", "known_error": "In our tests HSE06 and r²SCAN disagreed on which magnets are half-metals, as on Co₂MnSi and Co₂FeSi, and we have no test of one spin's gap against measurement."}, "notes": ["HSE06 exaggerates a metal's splitting of the spins, and can make a half-metal of one that really has no such gap, or no moments.", "The calculation keeps the crystal's symmetry, so it could miss a gap that needs orbitals or charges to order, or atoms to pair.", "The remaining notes are on the crystal's structure and ground state.", "r²SCAN+U can choose the wrong magnetic order, or give one to a crystal that really has none."], "caution": "The crystal's structure or ground state is in some doubt; see the notes after the results.", "structure": {"cell": {"a": 3.896, "c": 13.317}, "sites": [["Ba", "2a", 0, 0, 0], ["La", "2a", 0, 0, 0.2868], ["Mn", "2a", 0, 0, 0.65], ["O", "2a", 0, 0, 0.4621], ["O", "2a", 0, 0, 0.8063], ["O", "4b", 0, 0.5, 0.1556]], "relaxed_in": "r²SCAN+U (U = 1.7 eV on Mn)", "starting_structure": "a calculated one from the Alexandria database"}, "values": {"band_gap_eV": 0.0, "gap_of_one_spin_eV": 4.01, "sizes_of_the_largest_moments_within_atomic_spheres_μB": {"Mn": 3.35}}, "ground_state": {"method": "r²SCAN+U", "program": "dft", "energy_above_hull_meV_per_atom": 36, "band_gap_eV": 0.0, "magnetic_order": "ferromagnetic", "kind_of_order_is_decided_in_this_method": false}, "notes_on_the_results": {"notes": ["It is a half-metal in HSE06: the minority spin has a gap of 4.01 eV, with the Fermi level about 1.4 eV above the gap's lower edge.", "In r²SCAN+U it is a half-metal too.", "The remaining notes are on the crystal's structure and ground state.", "The crystal lies 36 meV per atom above another structure of this formula, one built by analogy with a form of BaLaGaO₄, in space group Pnma.", "The magnetic order is undecided, since the lowest states are too close to rank with confidence.", "The Mn ions lie on a symmetry axis and, by a rough count from the net moment, may have their d level partly filled, and no run started from a Jahn–Teller distortion that alternates from ion to ion. So r²SCAN+U could have missed a gap that needs such a distortion, or an order of the orbitals or charges.", "The crystal comes out as a metal with its U, which suits insulators: a U favours moments, and an order of charges or orbitals that would open a gap can be missed."]}, "run_times": {"this_property": ["HSE06 single point with band energies, 2 runs (7 atoms, 147 k-points, bands at 6 k-points, spin-polarised): 27 to 39 s each on 16 vCPUs (AMD EPYC).", "PBEsol+U single point, 2 runs (7 atoms, 32 k-points, spin-polarised): 6 s each on 4 vCPUs (AMD EPYC).", "PBEsol+U search for the lowest filling of the orbitals (7 atoms, 32 k-points, spin-polarised, light settings): 5 s on 4 vCPUs (AMD EPYC).", "Together these used 19 vCPU-minutes."]}}